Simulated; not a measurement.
{"material": "amorphous Ge₃₆Te₆₄", "family": "infrared chalcogenide glasses", "design": {"base": "Te", "second": "Ge", "second_percent": 36, "third": null, "third_percent": 0, "fourth": null, "fourth_percent": 0}, "nominal_atomic_percent": {"Ge": 36.0, "Te": 64.0}, "method": "One cell of this glass, which learned potentials quenched from the melt and DFT then relaxed. One cell's values scatter about the glass's. The melts were cooled under a load, which was chosen to bring six trial glasses near their measured densities. So fast a quench leaves more disorder than a real glass has, and the composition may really crystallise or unmix. VASP then calculated the cells in r²SCAN+rVV10 at one k-point, without spin. A cell counts as relaxed if no force is over 0.15 eV/Å. A learned potential proposes how the ions follow a strain or a field, and directions in which it slides are pinned. That can leave one cell's modulus a fifth too high. The moduli are Voigt's averages, an upper bound. Neighbours are counted within 0.4 Å of the sum of their covalent radii but not across four-membered rings, and their means are over the atoms. The mean bond length averages each kind of bond's median. The formation energy is from the elements' crystals and molecules, whose runs had their own cutoff and k-meshes, with no correction. The electrons' responses are plain r²SCAN's. The spectrum is of independent electrons on a finer mesh, with the empty bands raised by HSE06's shift. Tauc's line is fitted where α is 100,000 to 400,000 per cm. The index is at 1550 nm, from that spectrum alone. The index leaves out the defects' absorption, below the Tauc gap or under 0.25 eV in r²SCAN. A nearly gapless cell's index can be a fifth from the others'.", "check_against_measurements": {"summary": "Against measurements on chalcogenide films and glasses, this method's mean error, and its root-mean-square error in a change, were: density 3% low and 4% (32 cases, and 1 with no value); Young's modulus 14% low and 20% (32 cases); index 7% high and 11% (18 cases); dielectric constant κ 4% high and 24% (8 cases, and 2 with no value); Tauc gap 22% low and 29% (27 cases). Over amorphous materials of all sorts, they were 1% high and 2% for 50 bond lengths, and 1% high and 13% for 53 coordination numbers. Between like materials the Tauc gap did no better than predicting no change. There were too few cases to judge dielectric constant κ. No formation energy or thermal conductivity was compared.", "properties": {"density": {"bar": "met", "least_change_taken_as_resolved": "10%"}, "Young's modulus": {"bar": "missed, with an error in a change of 20%, against a bar of 13% and 44% for predicting no change", "least_change_taken_as_resolved": "22%"}, "refractive index": {"bar": "missed, with an error in a change of 11%, against a bar of 3.5% and 22% for predicting no change", "least_change_taken_as_resolved": "13%"}, "mean bond length": {"bar": "missed, with an error in a change of 2.7% among films, against a bar of 2% and 22% for predicting no change", "least_change_taken_as_resolved": "4%"}, "mean coordination number": {"bar": "missed, with an error in a change of 13% (15% among films), against a bar of 10% and 69% for predicting no change", "least_change_taken_as_resolved": "17%"}}, "failed": {"Tauc gap, between like materials": "an error in a change of 29%, against a bar of 9% and 24% for predicting no change"}}, "atoms_in_the_cell": {"Ge": 36, "Te": 64}, "density_g_per_cm3": 5.438, "youngs_modulus_gpa": 25.23, "mean_coordination": 2.7, "mean_bond_length_angstrom": 2.691, "formation_energy_ev_per_atom": 0.055, "bulk_modulus_gpa": 18.563, "shear_modulus_gpa": 9.906, "failures": [], "structure_from_the_learned_potential": {"cubic_cell_side_angstrom": 14.797, "positions_angstrom": {"Ge": [[3.091, 3.283, 12.745], [4.639, 0.042, 12.231], [10.583, 13.985, 12.294], [12.589, 2.162, 3.466], [9.376, 8.523, 13.405], [4.161, 9.035, 3.677], [3.254, 5.763, 4.908], [2.163, 7.302, 12.645], [1.385, 2.594, 3.642], [1.436, 9.275, 9.597], [9.77, 3.05, 5.122], [4.037, 5.091, 0.785], [6.305, 14.505, 8.247], [1.697, 2.464, 9.794], [10.1, 2.935, 11.621], [7.064, 5.699, 5.838], [12.351, 11.546, 5.915], [8.889, 0.413, 5.181], [14.071, 8.687, 4.729], [13.943, 5.361, 4.463], [8.427, 9.225, 10.07], [6.296, 7.045, 12.556], [4.739, 7.624, 8.848], [11.986, 8.804, 3.464], [12.708, 13.07, 9.851], [4.422, 12.155, 1.771], [10.558, 5.537, 11.646], [5.04, 12.87, 5.356], [13.569, 0.718, 10.162], [10.824, 6.992, 6.405], [14.2, 4.936, 11.496], [3.72, 12.218, 9.361], [6.869, 0.904, 2.3], [10.283, 0.049, 1.031], [13.23, 14.632, 3.766], [2.07, 12.72, 13.48]], "Te": [[12.398, 12.143, 12.324], [1.005, 0.014, 4.193], [7.223, 6.815, 9.985], [11.508, 1.407, 13.28], [6.207, 12.984, 10.354], [8.59, 13.114, 13.774], [12.422, 5.297, 13.534], [0.147, 2.248, 11.941], [13.546, 7.148, 6.834], [12.187, 10.437, 8.341], [7.754, 7.045, 2.286], [7.256, 4.304, 3.616], [7.685, 1.91, 11.223], [12.736, 8.86, 1.013], [0.691, 7.353, 3.093], [1.637, 5.301, 14.494], [3.339, 1.259, 14.662], [7.292, 0.722, 14.264], [10.777, 8.509, 11.216], [10.349, 2.632, 2.318], [2.014, 8.045, 7.301], [1.639, 5.024, 9.098], [12.488, 4.845, 9.387], [2.428, 9.114, 14.705], [2.264, 13.809, 11.143], [6.548, 1.909, 5.133], [1.039, 14.525, 0.198], [7.622, 13.082, 6.422], [9.665, 9.156, 7.476], [10.532, 10.802, 4.192], [7.55, 2.019, 8.352], [10.313, 10.071, 0.453], [14.739, 11.17, 4.968], [2.294, 10.812, 2.423], [4.608, 12.252, 13.966], [0.369, 1.041, 8.102], [12.576, 13.37, 1.645], [8.585, 6.043, 13.761], [4.913, 5.057, 7.079], [6.017, 9.709, 7.366], [14.316, 3.437, 2.002], [9.211, 5.061, 7.293], [3.819, 3.64, 3.044], [12.071, 14.113, 6.112], [1.264, 4.11, 5.837], [7.05, 8.161, 4.899], [11.352, 2.144, 9.352], [7.111, 9.665, 12.916], [4.536, 14.442, 3.074], [3.951, 14.638, 7.155], [8.558, 13.732, 2.914], [6.246, 10.676, 2.857], [4.235, 2.135, 10.337], [0.261, 11.505, 8.973], [3.584, 10.452, 6.238], [14.714, 7.828, 11.251], [12.4, 3.076, 5.879], [5.119, 7.479, 1.157], [0.504, 10.683, 13.479], [3.74, 9.725, 10.78], [10.1, 14.058, 9.729], [10.712, 6.552, 3.784], [5.559, 3.796, 13.902], [3.578, 5.762, 10.954]]}}, "structure_relaxed_by_dft": {"cubic_cell_side_angstrom": 14.876, "positions_angstrom": {"Ge": [[3.172, 3.295, 12.76], [4.637, 14.851, 12.24], [10.717, 14.059, 12.447], [12.713, 2.081, 3.517], [9.38, 8.547, 13.474], [3.978, 9.235, 3.63], [3.275, 5.818, 5.004], [2.139, 7.251, 12.83], [1.45, 2.665, 3.642], [1.474, 9.367, 9.724], [9.867, 3.079, 5.045], [3.994, 5.067, 0.743], [6.39, 14.618, 8.311], [1.65, 2.551, 9.86], [10.211, 3.015, 11.761], [7.061, 5.665, 5.789], [12.449, 11.562, 6.022], [8.73, 0.597, 5.156], [14.071, 8.617, 4.75], [13.982, 5.304, 4.48], [8.469, 9.362, 10.136], [6.284, 7.108, 12.52], [4.792, 7.903, 8.938], [12.029, 8.865, 3.437], [12.768, 13.215, 9.839], [4.435, 12.294, 1.755], [10.582, 5.614, 11.683], [5.146, 12.953, 5.311], [13.63, 0.732, 10.103], [10.741, 7.053, 6.364], [14.295, 4.868, 11.832], [3.983, 12.203, 9.39], [7.042, 0.922, 2.006], [10.457, 14.774, 1.093], [13.465, 14.667, 3.843], [2.054, 12.761, 13.473]], "Te": [[12.695, 12.379, 12.35], [1.225, 0.081, 4.131], [7.249, 6.963, 9.952], [11.527, 1.444, 13.467], [6.369, 13.12, 10.447], [8.844, 12.946, 13.978], [12.378, 5.27, 13.662], [0.063, 2.143, 11.983], [13.436, 7.031, 6.814], [12.219, 10.33, 8.374], [7.711, 7.084, 2.261], [7.241, 4.191, 3.586], [7.754, 2.098, 11.322], [12.809, 8.898, 0.974], [0.654, 7.316, 3.108], [1.532, 5.309, 14.607], [3.332, 1.262, 14.721], [7.18, 0.271, 14.29], [10.807, 8.678, 11.314], [10.507, 2.514, 2.284], [2.09, 8.127, 7.364], [1.727, 5.146, 9.243], [12.723, 4.859, 9.589], [2.359, 9.132, 14.768], [2.32, 13.783, 11.087], [6.403, 2.003, 5.29], [1.021, 14.59, 0.085], [7.714, 13.266, 6.426], [9.656, 9.212, 7.5], [10.651, 10.9, 4.241], [7.46, 2.15, 8.561], [10.39, 10.128, 0.416], [14.824, 11.046, 5.097], [2.219, 11.126, 2.406], [4.573, 12.275, 14.01], [0.393, 1.117, 8.093], [12.752, 13.403, 1.726], [8.509, 6.036, 13.8], [4.913, 5.131, 7.155], [5.944, 10.03, 7.4], [14.424, 3.392, 2.02], [9.27, 5.062, 7.296], [3.875, 3.617, 3.048], [12.304, 14.15, 6.212], [1.262, 4.12, 5.876], [7.017, 8.127, 4.836], [11.464, 2.273, 9.456], [7.125, 9.714, 12.881], [4.739, 14.605, 3.059], [4.061, 14.727, 7.179], [8.603, 13.852, 2.963], [6.181, 10.749, 2.92], [4.189, 2.135, 10.372], [0.091, 11.521, 9.135], [3.45, 10.49, 6.272], [0.002, 7.788, 11.334], [12.438, 3.046, 5.915], [5.079, 7.45, 1.12], [0.497, 10.707, 13.503], [3.857, 9.83, 10.899], [10.135, 14.172, 9.908], [10.701, 6.626, 3.731], [5.571, 3.72, 13.993], [3.74, 5.917, 11.064]]}}, "run_times": ["melt and quench on a learned NEP in LAMMPS, and an anneal on PET-MAD-S 1.6, 6 runs (100 atoms): 639 to 1,162 s each on 4 vCPUs (Intel Xeon).", "r²SCAN+rVV10 relaxation in VASP, 6 runs (100 atoms): 771 to 2,084 s each on 16 vCPUs (AMD EPYC, Intel Xeon).", "r²SCAN response to a field in VASP, 2 runs (100 atoms): 3,195 to 4,160 s each on 16 vCPUs (AMD EPYC).", "r²SCAN+rVV10 force constants in VASP, 2 runs (100 atoms): 522 to 621 s each on 16 vCPUs (Intel Xeon).", "r²SCAN+rVV10 elastic constants in VASP, 6 runs (100 atoms): 755 to 1,809 s each on 16 vCPUs (AMD EPYC, Intel Xeon).", "HSE06 levels in VASP, 4 runs (100 atoms): 156 to 296 s each on 16 vCPUs (AMD EPYC, Intel Xeon).", "r²SCAN optical spectrum in VASP, 4 runs (100 atoms): 463 to 842 s each on 16 vCPUs (AMD EPYC, Intel Xeon).", "r²SCAN response to a field in VASP, with no result, 2 runs: 98 to 9,083 s each on 16 vCPUs (AMD EPYC)."]}